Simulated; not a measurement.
{"formula": "Ba2Fe3HP6O22", "space_group": "P-1", "property": "magnetic ground state among collinear orders", "method": {"name": "r²SCAN+U (U = 2.5 eV on Fe)", "program": "dft", "known_error": "On oxides and halides with a U in our tests, it told rightly whether a magnet has a net moment or is an antiferromagnet in 158 of 184, missed measured ordered moments by 0.3 μB on average, and gave an order to 10 of 11 that really have none. Its competing phases and elements may have used one too. Put on one zero, their energies agreed within 0.13 meV per atom in nine of ten, but about one magnetic run in fifty ended in another state."}, "notes": ["The moments are spins alone, and a site's is that within a sphere whose radius is about 0.4 of its atom's shortest bond.", "A label such as Fe1 counts that element's sites, in the structure's order.", "In our tests on oxides, the gap in r²SCAN with a U missed measured ones by 0.5 eV on average, and was about as often too wide as too narrow."], "caution": "Some of these results are doubtful; see the notes after them.", "structure": {"cell": {"a": 4.866, "b": 7.919, "c": 11.316, "alpha": 89.01, "beta": 89.5, "gamma": 87.13}, "sites": [["Ba", "2i", 0.2665, 0.9962, 0.3245], ["Fe", "1a", 0, 0, 0], ["Fe", "2i", 0.276, 0.5065, 0.2949], ["H", "1h", 0.5, 0.5, 0.5], ["P", "2i", 0.1839, 0.7033, 0.5506], ["P", "2i", 0.238, 0.3018, 0.8439], ["P", "2i", 0.4759, 0.2416, 0.0766], ["O", "2i", 0.0235, 0.4368, 0.8098], ["O", "2i", 0.0801, 0.32, 0.3777], ["O", "2i", 0.1301, 0.1232, 0.8491], ["O", "2i", 0.1406, 0.6794, 0.417], ["O", "2i", 0.2287, 0.7967, 0.9589], ["O", "2i", 0.2732, 0.8831, 0.5702], ["O", "2i", 0.3118, 0.0822, 0.0927], ["O", "2i", 0.3272, 0.3524, 0.9741], ["O", "2i", 0.4067, 0.5631, 0.5871], ["O", "2i", 0.4552, 0.3418, 0.1889], ["O", "2i", 0.4944, 0.3007, 0.7651]], "relaxed_in": "r²SCAN+U (U = 2.5 eV on Fe)", "starting_structure": "a calculated one from the Materials Project"}, "values": {"magnetic_order": "antiferromagnetic", "kind_of_order_is_decided_in_this_method": true, "net_moment_μB_per_formula_unit": 0.0, "site_moments_μB": {"Fe1": [4.06, -4.06], "Fe2": [4.02, -4.02], "O1": [0.09, -0.09], "O2": [0.06, -0.06], "O3": [0.05, -0.05], "O4": [0.06, -0.06], "O5": [0.07, -0.07], "O7": [0.06, -0.06], "O9": [0.03, -0.03], "O10": [0.07, -0.07], "O11": [0.06, -0.06]}, "list_of_orders": [{"order": "the ground state's order (spins opposed in none of the Fe1–Fe1 pairs at 4.87 Å, all of the Fe2–Fe2 pairs at 5.14 Å, all of the Fe1–Fe2 pairs at 5.23 Å and all at 5.49 Å)", "energy_meV_per_magnetic_atom": -11.9}, {"order": "spins opposed in none of the Fe1–Fe1 pairs at 4.87 Å, none of the Fe2–Fe2 pairs at 5.14 Å, all of the Fe1–Fe2 pairs at 5.23 Å and all at 5.49 Å", "energy_meV_per_magnetic_atom": -10.1}, {"order": "spins opposed in all of the Fe1–Fe1 pairs at 4.87 Å, none of the Fe2–Fe2 pairs at 5.14 Å, none of the Fe1–Fe2 pairs at 5.23 Å and none at 5.49 Å", "energy_meV_per_magnetic_atom": -9.9}, {"order": "parallel spins", "energy_meV_per_magnetic_atom": 0}]}, "ground_state": {"method": "r²SCAN+U", "program": "dft", "energy_above_hull_meV_per_atom": 0}, "notes_on_the_results": {"notes": ["By their coarse meshes of k-points, the list's energies can be several meV off.", "Spins are parallel out to 4.87 Å, and opposed in all of the Fe2–Fe2 pairs at 5.14 Å and in all of the Fe1–Fe2 pairs at 5.23 Å. The spins form alternating (001) layers, 3.3 to 4.6 Å apart.", "This is the lowest state found from 18 collinear starts. The list's distances and energies, per Fe, are from rougher runs with fewer k-points, on the structure relaxed from parallel spins. With the full k-points, and relaxed only where that promised a gain, this state lies 11.9 meV per Fe below parallel spins. Relaxing this order promised next to no gain, so its structure is the one to which the parallel start relaxed. The list leaves out further states, from −8.9 up."]}}